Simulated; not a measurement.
{"title": "On fluorinated rutile SnO₂(110), with 9.3 F per nm², one Sn atom takes 3 CH₃ in exchange for the surface's halide", "sort": "ligand exchange", "process": "A model of a step in thermal atomic layer etching. Materials and reagents are varied systematically, so this pair needn't be a known or workable etch.", "surface": "fluorinated rutile SnO₂(110), with 9.3 F per nm². The reacting atom is one of the top Sn atoms, chosen for its bonds to F. It starts with 5 O and 1 F as neighbours, of which 1 F is terminal.", "notation": "Each energy is that of its equation's right side less the left, so it's negative where energy is released. What isn't in square brackets is a gas.", "series": [{"series": "On fluorides and fluorinated surfaces, a metal atom takes 3 CH₃ in exchange for the surface's halide", "what_changes": "the surface", "here": "fluorinated rutile SnO₂(110), with 9.3 F per nm²"}, {"series": "On fluorinated rutile SnO₂(110), with 9.3 F per nm², one Sn atom takes 3 of an anionic ligand in exchange for the surface's halide", "what_changes": "the ligand", "here": "CH₃"}, {"series": "On fluorinated rutile SnO₂(110), with 9.3 F per nm², one Sn atom takes one CH₃ after another", "what_changes": "their number", "here": 3}], "method": {"slab": "The slab was cut from the bulk crystal, with 4 trilayers, of which the lowest 2 are held. Some of the top layer's O were each exchanged for two F, at places that were sought with the learned potential PET-MAD and ranked in r²SCAN+rVV10. Its back has the same ending, which is held too. For this record DFT relaxed all but the 78 held atoms of the slab's 156 (Sn₄₈O₈₄F₂₄), in a periodic cell of 11.71 by 11.71 Å at 70° (1.29 nm²) that is 35 Å high.", "dft": "Plane-wave PAW DFT in our DFT code, with a cutoff of 570 eV (around which the plane waves fade out), the Γ point alone, Gaussian smearing of 0.02 eV and a dipole correction. Each gas is one molecule in a box, at the same cutoff. Structures were converged on r²SCAN+rVV10's own forces, to 0.03 eV/Å unless a doubt says otherwise, by our optimiser, in which a learned potential only chooses the next point. Each energy is then a single point with a search for lower electronic states, magnetic ones included. The values in HSE06-D3(BJ), rev-vdW-DF2, RPBE and ωB97M-V are such single points on r²SCAN+rVV10's structures, and not those methods' own minima or saddles. RPBE has no dispersion term, so can put a state that dispersion binds, as it does a large adsorbed molecule, far too high.", "search": "Each changed surface was searched with the potential PET-MAD-S 1.6, learned from r²SCAN without spin, with D3(BJ) added, in 432 to 768 relaxations from random starts, short hot dynamics, ligands placed anew and hops of anions. Only forms in which every ligand is whole and bonded to the reacting atom, and no other metal atom has moved by over 1.6 Å, were counted. Those counts include a deeper search, from new starts and with more moves of anions, for the surface with 2 CH₃ on its Sn atom and 2 F fewer, the surface with 3 CH₃ on its Sn atom and 3 F fewer and the surface without its Sn atom and 4 F. For the surface with 3 CH₃ on its Sn atom and 3 F fewer, DFT also relaxed a form that was found from another start. The vacancy was also searched without the limit on moves, which gained 0.1 eV at most. More starts were then made from these states' forms and their relatives' (with other ligands, or more or fewer, on this slab or a like one), and most were first relaxed and ranked with a second learned potential. Such a start led DFT to the given form of [the surface with 2 CH₃ on its Sn atom and 2 F fewer] and [the surface with 3 CH₃ on its Sn atom and 3 F fewer]. This record's counts and times leave out that ranking, and the starts that weren't kept. Molecules' shapes and spins were searched with the learned potential OrbMol-v2. DFT relaxed the lowest one or few of each, and its own lowest is given. A lower form may exist."}, "known_errors": ["This sort missed our check against the temperatures at which chlorosilanes and TiCl₄ begin to etch fluoride powders, which tests only an order. Over 17 cases, the energy of an atom's whole removal from one flat face in r²SCAN+rVV10 put 28 of 38 like pairs (74%) in the measured order, where the mark was 75% and chance gives 50%. Those cases rest on seven slabs, and no other ligand or sort of surface was tested.", "A search with twice the effort and another seed led DFT to a form of one of the changed surfaces over 0.1 eV lower in 11 of 46 repeated cases (by up to 1.33 eV). Those repeats were made without any deeper search. On halides, slabs with 1.5 to 2.1 times the atoms changed 12 cases' energies by 0.076 eV on average (2.1% of their mean size), and by at most 0.22. VASP, on the same structures and where it found the same total moments, changed 26 cases' energies by 0.035 eV on average (1.3% of their mean size), and by at most 0.18. A finer k-mesh changed 24 cases' energies by 0.007 eV on average (0.2% of their mean size), and by at most 0.08.", "With two or more ligands on the atom, one search alone can miss a far lower form. ", "Molecules and crystals passed our check of the changes between like cases, against measured or tabulated enthalpies, which include the vibrations that these energies lack. r²SCAN+rVV10's mean errors, with their shares of the enthalpies' mean size, were 0.17 eV (5%) for 19 sublimations of halides, 0.10 eV (9%) for 13 gaseous dimers and adducts, 0.31 eV (33%) for 9 gas reactions that each exchange two to four F for Cl (half of it from InF₃ alone) and 0.33 eV (35%) for 4 reactions that form gaseous acetylacetonates. In the first two groups its values mostly lie above the enthalpies. On r²SCAN+rVV10's structures the four shares were 4, 8, 50 and 52% in HSE06-D3(BJ); 11, 10, 39 and 46% in rev-vdW-DF2; 43, 42, 41 and 53% in RPBE; 4, 5, 35 and 24% in ωB97M-V.", "Energies are electronic ones, extrapolated to no smearing, with no zero-point, thermal or entropy terms and no spin–orbit coupling. They hold for this slab and coverage, and the slab's size wasn't varied for this case.", "These are differences between minima. No barrier was calculated, nor any decomposition of the ligands, and each gas is the one written molecule, though some would condense or form larger ones."], "doubts": ["Binding on this face changes with the number of layers. On the bare slab, split water is bound about 0.1 eV (6%) more weakly than with five or six."], "values": [{"quantity": "energy to take up the last ligand from its acid", "definition": "[the surface with 2 CH₃ on its Sn atom and 2 F fewer] + CH₄ → [the surface with 3 CH₃ on its Sn atom and 3 F fewer] + HF", "eV": {"r²SCAN+rVV10": 1.98, "HSE06-D3(BJ)": 1.7, "rev-vdW-DF2": 1.66, "RPBE": 1.36, "ωB97M-V": 1.84}, "agreement": "The 4 methods with dispersion agree on the sign, and span 0.32 eV, or 16% of r²SCAN+rVV10's value. RPBE, without dispersion, has the same sign as r²SCAN+rVV10."}, {"quantity": "energy for the atom to leave with its ligands", "definition": "[the surface with 3 CH₃ on its Sn atom and 3 F fewer] → [the surface without its Sn atom and 4 F] + SnF(CH₃)₃", "eV": {"r²SCAN+rVV10": 2.52, "HSE06-D3(BJ)": 2.6, "rev-vdW-DF2": 2.09, "RPBE": 0.89, "ωB97M-V": 2.6}, "agreement": "The 4 methods with dispersion agree on the sign, and span 0.51 eV, or 20% of r²SCAN+rVV10's value. RPBE, without dispersion, has the same sign as r²SCAN+rVV10."}, {"quantity": "energy for the atom to leave as its plain halide", "definition": "[the starting surface] → [the surface without its Sn atom and 4 F] + SnF₄", "eV": {"r²SCAN+rVV10": 5.96, "HSE06-D3(BJ)": 5.73, "rev-vdW-DF2": 4.69, "RPBE": 2.67, "ωB97M-V": 5.98}, "agreement": "The 4 methods with dispersion agree on the sign, and span 1.29 eV, or 22% of r²SCAN+rVV10's value. RPBE, without dispersion, has the same sign as r²SCAN+rVV10."}, {"quantity": "energy of the whole removal from this site", "definition": "[the starting surface] + 3 CH₄ → [the surface without its Sn atom and 4 F] + SnF(CH₃)₃ + 3 HF", "eV": {"r²SCAN+rVV10": 8.11, "HSE06-D3(BJ)": 7.42, "rev-vdW-DF2": 6.6, "RPBE": 4.69, "ωB97M-V": 7.83}, "agreement": "The 4 methods with dispersion agree on the sign, and span 1.51 eV, or 19% of r²SCAN+rVV10's value. RPBE, without dispersion, has the same sign as r²SCAN+rVV10."}, {"quantity": "energy to take up the last ligand from another reagent", "definition": "[the surface with 2 CH₃ on its Sn atom and 2 F fewer] + Al(CH₃)₃ → [the surface with 3 CH₃ on its Sn atom and 3 F fewer] + AlF(CH₃)₂", "eV": {"r²SCAN+rVV10": -0.19, "HSE06-D3(BJ)": -0.34, "rev-vdW-DF2": -0.44, "RPBE": -0.7, "ωB97M-V": -0.27}, "agreement": "The 4 methods with dispersion agree on the sign, and span 0.25 eV, or 132% of r²SCAN+rVV10's value. RPBE, without dispersion, has the same sign as r²SCAN+rVV10."}, {"quantity": "energy of the whole removal from this site by that reagent", "definition": "[the starting surface] + 3 Al(CH₃)₃ → [the surface without its Sn atom and 4 F] + SnF(CH₃)₃ + 3 AlF(CH₃)₂", "eV": {"r²SCAN+rVV10": 1.6, "HSE06-D3(BJ)": 1.3, "rev-vdW-DF2": 0.29, "RPBE": -1.49, "ωB97M-V": 1.48}, "agreement": "The 4 methods with dispersion agree on the sign, and span 1.31 eV, or 82% of r²SCAN+rVV10's value. RPBE, without dispersion, has the opposite sign to r²SCAN+rVV10."}], "notes": ["In the search for the surface with 2 CH₃ on its Sn atom and 2 F fewer, the learned potential met a form 2.97 eV below the given one, in which a ligand broke up or bonded to another atom than a metal's, and which DFT didn't calculate. That form was passed over, so the state may be metastable.", "With 2 CH₃, 2 of the surface's own O have changed site. That state's energy includes this, on which the methods can differ much.", "With 2 CH₃, the Sn atom has moved 2.8 Å from its site, and is already partly removed.", "In the search for the surface with 3 CH₃ on its Sn atom and 3 F fewer, the learned potential met a form 2.64 eV below the given one, in which a ligand broke up or bonded to another atom than a metal's, and which DFT didn't calculate. That form was passed over, so the state may be metastable.", "With 3 CH₃, 2 of the surface's own O have changed site. That state's energy includes this, on which the methods can differ much.", "With 3 CH₃, the Sn atom has moved 5.4 Å from its site, and is already partly removed."], "states": {"about": "All of these are r²SCAN+rVV10's, unless a key names another method. An atom's number is its place in the cell, and a bonded neighbour is any atom within about 1.3 times the sum of the covalent radii. A slab's gap and edges are those of the whole thin slab at its k-points, surface states and underside included, so they aren't the material's own. Where a molecule has no bound empty level, its LUMO is a state of its box. The dipole is the whole cell's, and is positive where its positive end is on top. Numbers differ from state to state. Positions are those of the reacting atom, its ligands and their bonded neighbours, or of the atoms around a vacancy, with the vacuum along +z.", "each": [{"state": "the starting surface", "formula": "Sn₄₈O₈₄F₂₄", "bonded_neighbours_Å": {"Sn139": "F151 1.90, O109 2.09, O123 2.09, O131 2.09, O127 2.09, O121 2.09"}, "bonds_that_tie_it_to_the_surface_Å": {"Sn139": [2.09, 2.09, 2.09, 2.09, 2.09]}, "bader_charges_e": {"Sn139": 2.65}, "gap_eV": {"r²SCAN+rVV10": 2.17, "HSE06-D3(BJ)": 3.29}, "band_edges_from_the_vacuum_eV": {"r²SCAN+rVV10": {"highest_filled": -9.93, "lowest_empty": -7.76}, "HSE06-D3(BJ)": {"highest_filled": -10.93, "lowest_empty": -7.64}}, "dipole_e_Å": -0.01, "positions_Å": "O109 7.16 0.92 16.07; O121 9.24 0.74 18.04; O123 6.62 -1.09 18.04; O127 5.08 1.10 18.04; O131 7.70 2.94 18.04; Sn139 7.16 0.92 18.15; F151 7.16 0.92 20.05"}, {"state": "the surface with 2 CH₃ on its Sn atom and 2 F fewer", "formula": "Sn₄₈C₂H₆O₈₄F₂₂", "other_starts_relaxed_by_dft_lie_higher_by_eV": [0.38, 0.49, 0.52, 0.52, 0.52], "bonded_neighbours_Å": {"Sn139": "O127 2.09, O123 2.16, C155 2.11, C159 2.12, F150 2.37"}, "bonds_that_tie_it_to_the_surface_Å": {"Sn139": [2.09, 2.16, 2.37]}, "ligands'_bonds_to_metal_atoms_Å": ["CH₃: C155–Sn139 2.11", "CH₃: C159–Sn139 2.12"], "rise_from_its_starting_place_Å": 2.15, "bader_charges_e": {"Sn139": 1.97, "C155": -0.4, "C159": -0.39, "sum over the ligands": -0.45}, "gap_eV": {"r²SCAN+rVV10": 1.85, "HSE06-D3(BJ)": 2.91}, "dipole_e_Å": 1.39}, {"state": "the surface with 3 CH₃ on its Sn atom and 3 F fewer", "formula": "Sn₄₈C₃H₉O₈₄F₂₁", "other_starts_relaxed_by_dft_lie_higher_by_eV": [0.08, 0.21, 0.35, 0.5, 0.5, 0.66], "bonded_neighbours_Å": {"Sn139": "O127 2.08, C158 2.13, C154 2.13, C162 2.15"}, "bonds_that_tie_it_to_the_surface_Å": {"Sn139": [2.08]}, "ligands'_bonds_to_metal_atoms_Å": ["CH₃: C154–Sn139 2.13", "CH₃: C158–Sn139 2.13", "CH₃: C162–Sn139 2.15"], "rise_from_its_starting_place_Å": 3.22, "bader_charges_e": {"Sn139": 1.75, "C154": -0.41, "C158": -0.42, "C162": -0.43, "sum over the ligands": -0.93}, "gap_eV": {"r²SCAN+rVV10": 1.82, "HSE06-D3(BJ)": 2.62}, "band_edges_from_the_vacuum_eV": {"r²SCAN+rVV10": {"highest_filled": -7.27, "lowest_empty": -5.45}, "HSE06-D3(BJ)": {"highest_filled": -7.91, "lowest_empty": -5.28}}, "dipole_e_Å": 1.68, "positions_Å": "O127 2.62 1.88 19.33; Sn139 2.91 1.57 21.37; C154 0.94 1.11 22.05; H155 0.88 1.30 23.12; H156 0.24 1.77 21.54; H157 0.69 0.07 21.84; C158 3.67 3.45 22.01; H159 3.13 4.23 21.47; H160 4.73 3.53 21.78; H161 3.50 3.57 23.08; C162 4.22 -0.12 21.17; H163 3.64 -0.91 20.69; H164 5.09 0.18 20.59; H165 4.57 -0.50 22.13"}, {"state": "CH₄", "formula": "CH₄", "bonded_neighbours_Å": {"H1": "C2 1.09"}, "bader_charges_e": {"H1": -0.01, "C2": 0.02}}, {"state": "HF", "formula": "HF", "bonded_neighbours_Å": {"H1": "F2 0.92"}, "bader_charges_e": {"H1": 0.72, "F2": -0.72}}, {"state": "the surface without its Sn atom and 4 F", "formula": "Sn₄₇O₈₄F₂₀", "other_starts_relaxed_by_dft_lie_higher_by_eV": [0.21, 0.46], "bonded_neighbours_Å": {"O109": "Sn85 1.97, Sn90 1.98", "O121": "Sn135 1.94, Sn143 1.95", "O131": "Sn136 1.94, Sn143 1.95", "O123": "Sn139 1.95, Sn133 1.95", "O127": "Sn139 1.95, Sn134 1.95", "Sn139": "O123 1.95, O127 1.95, O110 2.01, O126 2.16, O129 2.16", "Sn143": "O131 1.95, O121 1.95, O111 2.01, O122 2.11, O132 2.11", "Sn133": "O123 1.95, O128 2.04, O117 2.05, O115 2.06, F144 2.09, F149 2.15"}, "gap_eV": {"r²SCAN+rVV10": 1.68, "HSE06-D3(BJ)": 2.74}, "dipole_e_Å": 1.01, "positions_Å": "O109 7.17 0.92 16.01; O121 9.44 0.78 18.42; O123 6.51 -1.29 18.44; O127 4.86 1.07 18.44; O131 7.81 3.11 18.42; Sn133 7.75 -2.73 18.02; Sn139 4.66 -0.83 18.03; Sn143 9.67 2.67 18.02"}, {"state": "SnF(CH₃)₃", "formula": "SnC₃H₉F", "bonded_neighbours_Å": {"Sn1": "F2 1.95, C3 2.14, C7 2.14, C11 2.14"}, "bader_charges_e": {"Sn1": 1.84, "F2": -0.76, "C3": -0.4, "C7": -0.4, "C11": -0.4}, "homo_lumo_gap_eV": {"r²SCAN+rVV10": 6.5, "HSE06-D3(BJ)": 6.87}, "positions_Å": "Sn1 8.96 7.91 8.30; F2 8.92 6.03 8.79; C3 8.83 8.90 10.19; H4 9.68 8.62 10.82; H5 8.82 9.99 10.07; H6 7.91 8.60 10.69; C7 7.25 8.13 7.04; H8 7.16 9.16 6.69; H9 7.35 7.47 6.19; H10 6.36 7.87 7.60; C11 10.85 8.11 7.31; H12 11.65 7.81 7.99; H13 10.87 7.47 6.43; H14 11.02 9.14 7.01"}, {"state": "SnF₄", "formula": "SnF₄", "bonded_neighbours_Å": {"Sn1": "F5 1.88, F4 1.88, F2 1.88, F3 1.88"}, "bader_charges_e": {"Sn1": 2.72, "F5": -0.68}}, {"state": "Al(CH₃)₃", "formula": "AlC₃H₉", "bonded_neighbours_Å": {"Al1": "C2 1.95, C10 1.95, C6 1.95"}, "bader_charges_e": {"Al1": 2.35, "C10": -0.75}}, {"state": "AlF(CH₃)₂", "formula": "AlC₂H₆F", "bonded_neighbours_Å": {"Al1": "F2 1.66, C3 1.94, C7 1.94"}, "bader_charges_e": {"Al1": 2.41, "F2": -0.89, "C7": -0.77}}]}, "run_times": ["r²SCAN+rVV10 relaxation in our DFT code, with the learned potential PET-MAD choosing the steps, 19 runs (151 to 165 atoms): 72 to 881 s each on 16 vCPUs (AMD EPYC, AMD EPYC 9755, Intel Xeon).", "r²SCAN+rVV10 single point in our DFT code, with a search for lower electronic states, 19 runs (151 to 165 atoms): 98 to 360 s each on 16 vCPUs (AMD EPYC, AMD EPYC 9755, Intel Xeon).", "search for low forms with the learned potential PET-MAD and D3(BJ), 10 runs (151 to 165 atoms): 804 to 5,797 s each on 16 vCPUs (AMD EPYC, Intel Xeon).", "search for low forms with the learned potential PET-MAD and D3(BJ) (156 atoms): 2,001 s on 32 vCPUs (Intel Xeon).", "rev-vdW-DF2 single point in our DFT code, with a search for lower electronic states, 5 runs (151 to 165 atoms): 67 to 204 s each on 16 vCPUs (AMD EPYC, AMD EPYC 9755, Intel Xeon).", "RPBE single point in our DFT code, with a search for lower electronic states, 5 runs (151 to 165 atoms): 55 to 172 s each on 16 vCPUs (AMD EPYC, AMD EPYC 9755, Intel Xeon).", "HSE06-D3(BJ) single point in our DFT code, with a search for lower electronic states (156 atoms): 15 s on one H200.", "ωB97M-V single point in our DFT code, with a search for lower electronic states (156 atoms): 35 s on one H200.", "HSE06-D3(BJ) single point in our DFT code, with a search for lower electronic states, 2 runs (162 to 165 atoms): 20 to 32 s each on one H100.", "ωB97M-V single point in our DFT code, with a search for lower electronic states, 2 runs (162 to 165 atoms): 40 to 43 s each on one H100.", "search for a molecule's low forms with the learned potential OrbMol-v2, 6 runs (2 to 14 atoms): 12 to 22 s each on 8 vCPUs (AMD EPYC, Intel Xeon).", "r²SCAN+rVV10 relaxation of a molecule in our DFT code, with the learned potential OrbMol-v2 choosing the steps, 6 runs (2 to 14 atoms): 12 to 69 s each on 16 vCPUs (AMD EPYC, Intel Xeon).", "r²SCAN+rVV10 single point of a molecule in our DFT code, with a search for lower electronic states, 6 runs (2 to 14 atoms): 32 to 160 s each on 8 vCPUs (AMD EPYC, Intel Xeon).", "rev-vdW-DF2 single point of a molecule in our DFT code, with a search for lower electronic states, 6 runs (2 to 14 atoms): 18 to 119 s each on 8 vCPUs (AMD EPYC, Intel Xeon).", "RPBE single point of a molecule in our DFT code, with a search for lower electronic states, 6 runs (2 to 14 atoms): 9 to 65 s each on 8 vCPUs (AMD EPYC, Intel Xeon).", "HSE06-D3(BJ) single point of a molecule in our DFT code, with a search for lower electronic states, 4 runs (2 to 13 atoms): 19 to 41 s each on 8 vCPUs (AMD EPYC).", "ωB97M-V single point of a molecule in our DFT code, with a search for lower electronic states, 2 runs (2 to 5 atoms): 66 to 72 s each on 8 vCPUs (AMD EPYC).", "HSE06-D3(BJ) single point in our DFT code, with a search for lower electronic states, 2 runs (151 atoms): 732 to 964 s each on 16 vCPUs (AMD EPYC, Intel Xeon).", "ωB97M-V single point in our DFT code, with a search for lower electronic states, 2 runs (151 atoms): 1,204 to 1,850 s each on 16 vCPUs (AMD EPYC, Intel Xeon).", "HSE06-D3(BJ) single point of a molecule in our DFT code, with a search for lower electronic states (14 atoms): 43 s on 16 vCPUs (Intel Xeon).", "ωB97M-V single point of a molecule in our DFT code, with a search for lower electronic states (14 atoms): 141 s on 16 vCPUs (AMD EPYC).", "HSE06-D3(BJ) single point of a molecule in our DFT code, with a search for lower electronic states (5 atoms): 10 s on one H200.", "ωB97M-V single point of a molecule in our DFT code, with a search for lower electronic states, 3 runs (5 to 13 atoms): 13 to 19 s each on one H200.", "a run of our DFT code that needed more memory, 2 runs (10 to 13 atoms): 31 to 49 s each on 8 vCPUs (AMD EPYC)."]}